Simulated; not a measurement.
{"formula": "K2GaNpCl6", "space_group": "R3", "property": "magnetic ground state among collinear orders", "method": {"name": "r²SCAN+rVV10", "program": "dft", "known_error": "On compounds of Ce, Yb and the actinides in our tests, it told rightly whether a magnet has a net moment or is an antiferromagnet in 29 of 41, and gave moments to 30 of 43 that have no magnetic order."}, "notes": ["The moments are spins alone, and a site's is that within a sphere whose radius is about 0.4 of its atom's shortest bond.", "The values with spin–orbit coupling rest on a further run, with no atom moved and the spins started along c. All the others leave it out. A small change in an actinide's spin doesn't show that the coupling matters little.", "A partly filled 5f shell has several states in r²SCAN, and a calculation can end in one that is up to 0.1 eV per atom above the lowest, with another gap and another ranking of the magnetic orders.", "The moments on neptunium are the spins alone, without the orbital moment, which opposes the spin and is usually as large or larger. The real moments on neptunium, and their order, may be quite different, or they may vanish.", "r²SCAN puts the filled 5f levels of neptunium too high and the empty ones too low, so the real gap may be much wider than r²SCAN's, as it was by 1.5 to 2 eV in our tests of three dioxides."], "caution": "Some of these results are doubtful; see the notes after them.", "structure": {"cell": {"a": 7.624, "c": 18.953}, "sites": [["K", "3a", 0, 0, 0], ["K", "3a", 0, 0, 0.49], ["Ga", "3a", 0, 0, 0.2156], ["Np", "3a", 0, 0, 0.7078], ["Cl", "9b", 0.001, 0.3943, 0.4491], ["Cl", "9b", 0.0685, 0.6944, 0.2825]], "relaxed_in": "r²SCAN+rVV10", "starting_structure": "a calculated one from the Alexandria database"}, "values": {"magnetic_order": "ferromagnetic", "kind_of_order_is_decided_in_this_method": false, "net_moment_μB_per_formula_unit": 4.0, "magnetisation_T": 0.15, "site_moments_μB": {"Np": 3.68}, "with_spin_orbit": {"sizes_of_spin_moments_μB": {"Np": 3.54}, "net_spin_moment_μB_per_formula_unit": 3.88}, "without_it_on_the_same_k_points": {"sizes_of_spin_moments_μB": {"Np": 3.68}, "net_spin_moment_μB_per_formula_unit": 4.0}, "list_of_orders": [{"order": "parallel spins", "energy_meV_per_magnetic_atom": 0}, {"order": "spins opposed in none of the Np–Np pairs at 7.62 Å and all at 7.70 Å", "energy_meV_per_magnetic_atom": 0.1}, {"order": "spins opposed in 2/3 of the Np–Np pairs at 7.62 Å and 1/3 at 7.70 Å", "energy_meV_per_magnetic_atom": 0.4}, {"order": "spins opposed in 2/3 of the Np–Np pairs at 7.62 Å and 2/3 at 7.70 Å", "energy_meV_per_magnetic_atom": 0.8}]}, "ground_state": {"method": "r²SCAN+rVV10", "program": "dft", "energy_above_hull_meV_per_atom": 129}, "notes_on_the_results": {"notes": ["By their coarse meshes of k-points, the list's energies can be several meV off.", "The magnetic order is undecided, since the lowest states are too close to rank with confidence. One of them has opposed spins and no net moment, and the values are for another. The spins lie 7.6 Å or more apart and hardly couple, so they would be paramagnetic at all but the lowest temperatures.", "This is the lowest state found from four collinear starts. The list's distances and energies, per Np, are from rougher runs with fewer k-points, on the structure relaxed from parallel spins. With the full k-points, and relaxed only where that promised a gain, the best other state lies 0.2 meV per Np higher. In the rougher runs, an opposed order at +0.4 meV per Np has a gap in r²SCAN+rVV10 that is 0.06 eV wider than parallel spins'."]}}